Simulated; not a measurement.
{"formula": "C9H7Br2NO2", "space_group": "Cc", "property": "Bader charges", "method": {"name": "r²SCAN+rVV10, with Bader's analysis of the density", "program": "our DFT code", "known_error": "In our tests on over 100 crystals, our DFT code's and VASP's mean charges of an element differed by 0.01 e in the median, and by about 0.3 e at most, in perchlorates, where our DFT code's match a calculation with all the electrons."}, "notes": ["Sites are numbered by element in the order of the structure's list, and are given only where an element's atoms differ by 0.05 e or more.", "A Bader charge is not an oxidation state: in a salt it's usually smaller, and in an alloy it also counts how the atoms share the space.", "Our own script averages the atoms' charges, and gives any maximum of the density on a bond between two like atoms of a non-metal or metalloid to those atoms.", "The remaining notes are on the crystal's structure and ground state.", "In a crystal of molecules, the gap in r²SCAN+rVV10 was typically 35 to 45% narrower than by G₀W₀ in our tests."], "structure": {"cell": {"a": 16.714, "b": 3.916, "c": 14.65, "beta": 93.69}, "sites": [["C", "4a", 0, 0.026, 0], ["C", "4a", 0.0175, 0.3593, 0.1666], ["C", "4a", 0.0748, 0.1412, 0.0333], ["C", "4a", 0.0854, 0.3107, 0.1169], ["C", "4a", 0.2054, 0.229, 0.2088], ["C", "4a", 0.3475, 0.273, 0.933], ["C", "4a", 0.351, 0.4421, 0.0209], ["C", "4a", 0.4335, 0.4245, 0.5502], ["C", "4a", 0.4419, 0.2562, 0.6347], ["H", "4a", 0.172, 0.159, 0.2676], ["H", "4a", 0.2237, -0.0011, 0.1737], ["H", "4a", 0.2574, 0.3822, 0.2309], ["H", "4a", 0.3057, 0.3548, 0.5181], ["H", "4a", 0.3309, 0.2611, 0.0719], ["H", "4a", 0.3838, 0.1361, 0.7423], ["H", "4a", 0.4942, 0.39, 0.9355], ["O", "4a", 0.1572, 0.4424, 0.1465], ["O", "4a", 0.3746, 0.2155, 0.679], ["N", "4a", 0.3457, 0.1339, 0.8634], ["Br", "4a", 0.029, 0.4204, 0.7811], ["Br", "4a", 0.1644, 0.0627, 0.9637]], "relaxed_in": "r²SCAN+rVV10", "starting_structure": "a measured one from the Crystallography Open Database"}, "values": {"mean_charges_e": {"C": 0.3, "H": 0.16, "O": -1.19, "N": -1.33, "Br": -0.05}, "charges_of_unlike_sites_e": {"C1": 0.02, "C2": -0.07, "C3": -0.08, "C4": 0.69, "C5": 0.42, "C6": 0.97, "C7": 0.1, "C8": 0.01, "C9": 0.62, "H1": 0.04, "H2": 0.06, "H3": 0.06, "H4": 0.11, "H5": 0.12, "H6": 0.64, "H7": 0.09}, "mean_basin_volumes_Å3": {"C": 9.0, "H": 5.5, "O": 14.8, "N": 22.6, "Br": 33.0}}, "ground_state": {"method": "r²SCAN+rVV10", "program": "our DFT code", "energy_above_hull_meV_per_atom": 347, "magnetic_order": "none"}, "run_times": {"this_property": ["Our DFT code, r²SCAN+rVV10 single point with Bader charges (42 atoms, 96 k-points): 33 s on 16 vCPUs (AMD EPYC)."]}}